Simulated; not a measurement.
{"formula": "Ba2ErRuO6", "space_group": "Fm-3m", "property": "magnetic ordering temperature, exchange couplings and magnons", "method": {"name": "r²SCAN linear response, with a classical Monte Carlo", "program": "Our DFT code and UppASD 6.0.2", "known_error": "On insulators it came within a fifth of the measured ordering temperature for 10 of 16 in our first test, but within a quarter for only 3 of 11 in a second, where it gave 0.5 to 5 times the measured one."}, "notes": ["These values belong to the calculated collinear order, which may well not be the real one, and another order would have others.", "The spins are turned slightly, with all the electrons free to relax, and the energy is mapped on E = −Σ J e·e over pairs of unit vectors, so a positive J favours parallel spins.", "The response is on a k-mesh of 108 points, with 212 empty bands and a smearing of 0.05 eV.", "The model leaves out anisotropy, which can hold a collinear order against a small gain.", "The Curie–Weiss temperature is much rougher than an ordering temperature, and can have the wrong sign where couplings compete.", "A coupling's neighbours are the number of such pairs that an atom of its first site has, on average.", "With the same couplings, quantum spins S would have mean-field and Curie–Weiss temperatures (S + 1)/S times as large as these classical ones.", "The remaining notes are on the crystal's structure and ground state.", "Er is calculated as trivalent, with its 4f electrons held in the core, so their moment and levels are left out. Its PAW file is pslibrary's, regenerated with an added f projector that was set by agreement with VASP.", "r²SCAN can choose the wrong magnetic order, or give one to a crystal that really has none."], "caution": "Some of these results are doubtful; see the notes after them.", "structure": {"cell": {"a": 8.313}, "sites": [["Ba", "8c", 0.25, 0.25, 0.25], ["Er", "4a", 0, 0, 0], ["Ru", "4b", 0.5, 0.5, 0.5], ["O", "24e", 0.2645, 0, 0]], "relaxed_in": "r²SCAN", "starting_structure": "a calculated one from the Materials Project"}, "values": {"neel_temperature_without_4f_moments_K": null, "mean_field_temperature_without_4f_moments_K": null, "curie_weiss_temperature_without_4f_moments_K": -274, "model_keeps_the_order": false, "magnon_bandwidth_meV": null, "mean_spins_with_what_they_induce_μB": {"Ru": 2.89}, "chief_couplings": [{"pair": "Ru–Ru", "distance_Å": 5.88, "neighbours": 4, "spins": "parallel", "J_meV": -7.57}, {"pair": "Ru–Ru", "distance_Å": 5.88, "neighbours": 8, "spins": "opposed", "J_meV": -5.26}, {"pair": "Ru–Ru", "distance_Å": 8.31, "neighbours": 4, "spins": "parallel", "J_meV": 0.34}, {"pair": "Ru–Ru", "distance_Å": 8.31, "neighbours": 2, "spins": "parallel", "J_meV": 0.24}, {"pair": "Ru–Ru", "distance_Å": 10.18, "neighbours": 24, "spins": "67% opposed", "J_meV": -0.03}]}, "ground_state": {"method": "r²SCAN", "program": "our DFT code", "energy_above_hull_meV_per_atom": 0, "magnetic_order_without_4f_moments": "antiferromagnetic"}, "notes_on_the_results": {"notes": ["In this calculation it is an insulator. The moment on O (0.11 μB) counts as induced, and not as a spin. The 4f spins of Er are left out, since those electrons are held in the core. So these results are for the other spins alone. In the real crystal the 4f spins couple to those, which can change the order, its temperature and its magnons, most where the other spins' own couplings are weak.", "All of one atom's couplings add up to: Ru +13.9 meV. In such a sum each counts as positive where it favours this order. The model fades them out between 7 and 14 Å, and each sum is of the faded ones, though the chief couplings are given whole. Pairs that the crystal's symmetry relates have different couplings in this order, which no Heisenberg model on a rigid lattice would give. The couplings are therefore averaged, and then add up to: Ru +26.1 meV. In the model, parallel spins lie 49 meV per spin above this order, with the structure held.", "In the model this order is stable against every small turn, so no spiral, canting or other order lies lower. That is for the averaged couplings. With those that were calculated, a small turn lowers this order's energy markedly, so a canted state or another order may lie lower.", "In a classical Monte Carlo (UppASD) it orders at 41 K, against 101 K in mean field. Couplings that oppose this order cancel 48% of those that favour it. The Monte Carlo's figure is sensitive to errors in that share.", "Magnons, by UppASD's linear spin-wave theory without anisotropy: their band is 34 meV wide, and long waves travel at 22 km/s in the fastest direction and 5.4 in the slowest.", "Since the couplings that were calculated leave this order far from stable, neither its ordering temperatures nor its magnons count as values.", "In our tests this response put near neighbours' couplings up to about 4 meV too far in favour of the order that it started from. With couplings as weak as these, that can decide whether the order is stable, and raise its temperature and its magnons' energies and speeds.", "The remaining notes are on the crystal's structure and ground state.", "Without a U, the gap in r²SCAN of a compound with moments on an open d shell can be several times too narrow.", "The ground state leaves out spin–orbit coupling, which is strong on Ru, and can change or remove the moments, and with them the order and any gap."]}, "run_times": {"this_property": ["Our DFT code, r²SCAN single point (20 atoms, 64 k-points, spin-polarised, light settings): 27 s on 4 vCPUs (AMD EPYC).", "Our DFT code, r²SCAN single point with exchange couplings (20 atoms, 108 k-points, spin-polarised): 2.4 min on 16 vCPUs (AMD EPYC).", "UppASD, classical Heisenberg Monte Carlo temperature scan with the model's ground state and spin waves (2 spins and 78 couplings per cell, supercells of some thousands of spins): 31 s on 16 vCPUs (AMD EPYC).", "Together these used 49 vCPU-minutes."]}}